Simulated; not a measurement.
{"formula": "Na2Cu2CrTe4", "space_group": "C2/m", "property": "magnetic ground state among collinear orders", "method": {"name": "r²SCAN", "program": "dft", "known_error": "On metals of V to Ni other than oxides and halides in our tests, it told rightly whether a magnet has a net moment or is an antiferromagnet in 82 of 96, made strong magnets' net moments 14% too large on average, and gave moments to 13 of 22 that have no magnetic order. Its competing phases and elements may have used any of our builds. Put on one zero, their energies agreed within 0.13 meV per atom in nine of ten, but about one magnetic run in fifty ended in another state."}, "notes": ["The moments are spins alone, and a site's is that within a sphere whose radius is about 0.4 of its atom's shortest bond.", "A label such as Te1 counts that element's sites, in the structure's order.", "The values with spin–orbit coupling rest on a further run, with no atom moved and the spins started along c. All the others leave it out.", "Plain r²SCAN's moments in the antiferromagnetic metals that we tested were about right where the measured ones are large, but 1 to 2 μB too high where those are about 2 μB or less. Plain r²SCAN also gives moments, small or large, to many metals that have no magnetic order."], "caution": "Some of these results are doubtful; see the notes after them.", "structure": {"cell": {"a": 15.287, "b": 4.017, "c": 7.831, "beta": 113.08}, "sites": [["Na", "4i", 0.1312, 0, 0.5687], ["Cu", "4i", 0.3066, 0, 0.0133], ["Cr", "2a", 0, 0, 0], ["Te", "4i", 0.1977, 0, 0.2008], ["Te", "4i", 0.4874, 0, 0.2349]], "relaxed_in": "r²SCAN", "starting_structure": "a calculated one from the Alexandria database"}, "values": {"magnetic_order": "antiferromagnetic", "kind_of_order_is_decided_in_this_method": false, "net_moment_μB_per_formula_unit": 0.0, "site_moments_μB": {"Cr": [3.21, -3.21], "Te1": [0.05, -0.05], "Te2": [0.08, -0.08]}, "with_spin_orbit": {"sizes_of_spin_moments_μB": {"Cr": 3.22}}, "without_it_on_the_same_k_points": {"sizes_of_spin_moments_μB": {"Cr": 3.21}}, "list_of_orders": [{"order": "the ground state's order (spins opposed in none of the Cr–Cr pairs at 4.01 Å, all at 7.84 Å and half at 7.91 Å)", "energy_meV_per_magnetic_atom": -5.3}, {"order": "spins opposed in none of the Cr–Cr pairs at 4.01 Å, all at 7.84 Å and none at 7.91 Å", "energy_meV_per_magnetic_atom": -4.6}, {"order": "spins opposed in none of the Cr–Cr pairs at 4.01 Å, all at 7.84 Å and all at 7.91 Å", "energy_meV_per_magnetic_atom": -4.6}, {"order": "parallel spins", "energy_meV_per_magnetic_atom": 0}, {"order": "spins opposed in all of the Cr–Cr pairs at 4.01 Å, all at 7.84 Å and half at 7.91 Å", "energy_meV_per_magnetic_atom": 23}]}, "ground_state": {"method": "r²SCAN", "program": "dft", "energy_above_hull_meV_per_atom": 28}, "notes_on_the_results": {"notes": ["By their coarse meshes of k-points, the list's energies can be several meV off.", "The magnetic order is undecided, since the lowest states are too close to rank with confidence. One of them has a net moment of 2.8 μB per formula unit, and the values are for another. Spins are parallel out to 4.02 Å, and opposed in all of the Cr–Cr pairs at 7.83 Å and in half at 7.90 Å. The spins form (1 0 −1) layers 3.9 Å apart, two up and two down.", "This is the lowest state found from eight collinear starts. The list's distances and energies, per Cr, are from rougher runs with fewer k-points, on the structure relaxed from parallel spins. With the two compared states relaxed and with the full k-points, this state lies 1.9 meV per Cr below parallel spins. The list leaves out further states, from +0.5 up."]}}